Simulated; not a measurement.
{"formula": "Fe4N", "space_group": "Pm-3m", "property": "relaxed structure and ground state", "method": {"name": "PBE+D3", "program": "dft", "in_general": "The crystal is relaxed with density functional theory in a plane-wave PAW code, using PBE+D3, with spin. That is PBE, a GGA functional, with the D3(BJ) correction for dispersion forces. DFT starts from a learned potential's guess (PET-MAD or PET-OMat) where that lies near the starting structure, and from the starting structure too where the guess goes far. A few collinear magnetic orders are tried wherever a moment survives, and the relaxation keeps the starting symmetry unless such an order lowers it. All this is at 0 K, for perfectly ordered crystals, without zero-point energy, spin–orbit coupling or a Hubbard U.", "caveats": ["This is the accepted structure, with N in an octahedron of Fe. It has also been described in P-43m."]}, "structure": {"cell": {"a": 3.756}, "sites": [["Fe", "1a", 0, 0, 0], ["Fe", "3c", 0, 0.5, 0.5], ["N", "1b", 0.5, 0.5, 0.5]], "relaxed_in": "PBE+D3", "starting_structure": "a calculated one from the Alexandria database", "before_relaxation": {"space_group": "Pm-3m", "cell": {"a": 3.793}, "sites": [["Fe", "1a", 0, 0, 0], ["Fe", "3c", 0, 0.5, 0.5], ["N", "1b", 0.5, 0.5, 0.5]]}}, "values": {"volume_Å3_per_atom": 10.6, "density_g_per_cm3": 7.44, "formation_energy_eV_per_atom": -0.046, "band_gap_eV": 0.0, "magnetic_order": "ferromagnetic", "net_spin_moment_μB_per_formula_unit": 9.73, "largest_atomic_spin_moment_μB": 2.97}, "notes_on_the_results": {"notes": ["Relaxed Fe₄N: space group Pm-3m, 5 atoms in the primitive cell, 10.60 Å³ per atom, 7.44 g/cm³", "Neighbours: Fe1 has 12 Fe at 2.66 Å [cuboctahedron]. Fe2 has 2 N at 1.88 Å (180° apart) and 12 Fe at 2.66 Å. N has 6 Fe at 1.88 Å [NFe₆ octahedron].", "Formation energy: −0.046 eV per atom, from ferromagnetic bcc Fe (space group Im-3m) and N₂ molecules.", "Magnetism: ferromagnetic, with a net moment of 9.73 μB per formula unit (μ₀M = 2.139 T). The pairs that N bridges at over 140° are Fe–N–Fe at 3.76 Å (180°). The moments within atomic spheres, whose radii are about 0.4 of each atom's shortest bond and so grow with it, are Fe1 2.97, Fe2 2.10, N 0.04 μB.", "This is the lowest state found from 16 collinear starts. On the structure relaxed from parallel spins, rougher runs with fewer k-points give the states these energies in meV per Fe, by the share of pairs that are opposed: parallel, 0; 1/3 of Fe1–Fe2 at 2.66 Å, 2/3 of Fe2–Fe2 at 2.66 Å and 1/3 of bridged Fe2–Fe2 at 3.76 Å, +31; 1/3 of Fe1–Fe2 at 2.66 Å, 1/3 of Fe2–Fe2 at 2.66 Å and 1/3 of bridged Fe2–Fe2 at 3.76 Å, +51; half of Fe1–Fe2 at 2.66 Å, half of Fe2–Fe2 at 2.66 Å and all of bridged Fe2–Fe2 at 3.76 Å, +140. With each relaxed and with the full k-points, the best other state lies 6.3 meV per Fe higher. The best other state turns over less often than the simplest orders do, as with two layers up and two down, or unevenly, as with one spin in four. The lowest of those simplest orders lies at +244 meV per Fe in the rougher runs. The list leaves out further states, from +53 up.", "Band gap (PBE+D3): none, so it is a metal. The density of states at the Fermi level, averaged over about 0.1 eV, is 1.02 per eV per atom. Its spin polarisation is 49%, in favour of the minority spin."]}, "run_times": {"this_calculation": ["The learned potential PET-OMat, first guess at the structure, which DFT may not use (5 atoms): 9 s on 4 vCPUs (AMD EPYC).", "PBE+D3 single point, 19 runs: from 4 s (5 atoms, 686 k-points, light settings) to 89 s (10 atoms, 1,024 k-points, spin-polarised) on 4 vCPUs, summing to 5.6 min.", "PBE+D3 relaxation (5 atoms, 686 k-points, spin-polarised, 5 steps): 52 s on 4 vCPUs (Intel Xeon).", "PBE+D3 relaxation (10 atoms, 384 k-points, spin-polarised, 6 steps): 12 s on 16 vCPUs (Intel Xeon).", "PBE+D3 single point, 5 runs (spin-polarised, light settings): from 6 s (5 atoms, 686 k-points) to 7.9 min (10 atoms, 432 k-points) on 4 vCPUs, summing to 12 min.", "PBE+D3 relaxation (5 atoms, 686 k-points, spin-polarised, 8 steps): 36 s on 4 vCPUs (AMD EPYC).", "PBE+D3 single point with band energies (5 atoms, 13×13×13 k-mesh, bands at 146 k-points, spin-polarised): 34 s on 4 vCPUs (Intel Xeon).", "s-dftd3, D3 dispersion energies at several volumes (5 atoms): 1 s on 4 vCPUs (AMD EPYC).", "Together these used 82 vCPU-minutes."]}}